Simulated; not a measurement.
{"material": "amorphous SiO₂/largely crystalline HfO₂ with an oxide layer of 75% Pr and 25% P", "family": "dipole layers between amorphous silica and largely crystalline hafnia", "design": {"dopant": "Pr", "codopant": "P", "share": 25}, "added_cations_1e14_per_cm2": {"P": 1.81, "Pr": 5.44}, "method": "Learned potentials made this structure. NEP89 quenched the two films, and PET-MAD relaxed them, and then, with every mass set to 25 u, melted the middle of the stack at 5000 K, held it at 3200 K for 4.5 ps, cooled it to 1400 K in 9 ps and then to 100 K, and relaxed it. r²SCAN in our DFT code at 500 eV (PAW, Γ point, dipole correction) then relaxed it for up to 12 steps, towards 0.12 eV/Å. Atoms tagged 0 stayed where the potentials put them, and those tagged 2 moved as one body. The undoped stacks' and crystalline oxides' values were calculated beforehand in our DFT code, with the same PAW files. A threshold shift is the vacuum step of a blank, which is the same stack with a layer of HfO₂, less this stack's. The learned potential is poor for open 4f shells, so it melted La in place of Pr, and only the DFT relaxation tells the two apart. There Pr is trivalent, with its 4f electrons held in the core, so their levels are left out of the gap. In trials with P alone, no chain of bonds joined the silica to the hafnia in 3 of 16 cells. The shift of such a cell is that of two separate faces with the oxide between them, and not of a bonded gate stack.", "check_against_measurements": "This method missed its check: for six elements, differences between mean shifts were 0.32 V off, where 0.25 was allowed and predicting no change gives 0.44. That supports a large change's direction, and not its size. The other quantities are unchecked. No measured shift was compared for P. No measured shift was compared for Pr.", "limits": "There is no silicon channel, gate metal or fixed charge, and the layer was put at the interface by hand. The potentials have no explicit long-range electrostatics. PET-MAD's energies favour large dipoles more than r²SCAN's do, so it probably exaggerates differences between layers. The slab's free faces can set its gap. The melt's height is fixed by an assumed volume for each oxide, which the added thickness mostly repeats.", "note": "This is one small glass. Its step scatters from glass to glass by 0.6 to 1.2 V, depending on the layer, so only the mean of many is a prediction. A state's shares are as our DFT code divides it among the atoms, and another division would give other shares.", "caution": "Some of these results are doubtful; see the notes after them.", "zero_of_the_shifts": "The blank only adds HfO₂ to HfO₂, which should shift nothing, yet its vacuum step lies 0.26 ± 0.05 V from that of the stack with no layer, for an unknown cause. So the zero of these shifts is unsure by about that much, and those from the blank were mostly more negative than the measured ones.", "threshold_shift_of_all_cells_V": {"mean": -0.484, "standard_error": 0.085, "cells": 127, "mean_from_the_stack_with_no_layer": -0.223}, "r2SCAN": {"vacuum_step_hafnia_less_silica_eV": 0.111, "slab_gap_eV": 3.63, "highest_filled_state_shares": {"O": 0.96, "Si": 0.0, "Hf": 0.04, "P": 0.0, "Pr": 0.0}, "lowest_empty_state_shares": {"O": 0.39, "Si": 0.0, "Hf": 0.43, "P": 0.01, "Pr": 0.17}, "threshold_shift_V": -0.885, "largest_force_left_eV_per_angstrom": 0.625, "dopants": {"P": {"effective_coordination_number": 3.91, "oxygen_bond_angstrom": 1.54, "share_of_its_oxygens_on_Si": 0.25, "share_of_its_oxygens_on_Hf": 0.5}, "Pr": {"effective_coordination_number": 6.03, "oxygen_bond_angstrom": 2.453, "share_of_its_oxygens_on_Si": 0.32, "share_of_its_oxygens_on_Hf": 0.64}}, "Si_O_Si_bridges": 43, "oxygens_on_one_Si": 10, "O_O_bonds": 0}, "structure_from_the_learned_potentials": {"cell_angstrom": [10.5, 10.5, 30.0], "elements": "O O O O O O Si O O O O Si O Si O O O O O O Si Si O O O Si O O Si Si O O Si O O O Si Si O O O Si O Si O Si O O O O O Si Si Si O O Si Si O Si O Si O Si O O O Si O O O Si O O O Hf O O O Hf Hf Hf O O O Hf Hf O O O O O O O O O O O Hf O O Hf O Hf O Hf O O Hf Hf O O Hf O O Hf Hf Hf O O O O O Hf Hf Hf O O O O O O Hf O O O Hf Hf O O Hf Hf O O O O P O O Pr O O O O O P Pr O Pr Pr Pr O Pr O O O", "tags": "1000110101101101010001000110101111010011010010111001100011011011001000101211222212112122121222211111122121122121211221122221211112122112111222121111111111111111111111", "positions_angstrom": [[2.148, 2.306, 13.942], [0.661, 9.747, 8.344], [6.392, 0.08, 6.08], [7.056, 6.276, 7.969], [0.491, 0.525, 10.476], [6.661, 4.575, 10.023], [3.548, 4.322, 8.591], [9.603, 7.761, 10.531], [1.014, 5.761, 5.722], [1.942, 8.724, 10.397], [5.335, 5.214, 12.031], [2.032, 4.522, 6.02], [3.285, 6.855, 11.936], [6.837, 9.664, 10.091], [0.21, 8.219, 6.226], [8.864, 2.145, 9.647], [8.786, 9.761, 7.069], [3.693, 5.314, 9.855], [6.623, 9.384, 8.494], [3.448, 2.837, 9.239], [7.683, 5.137, 8.9], [2.471, 8.297, 11.877], [4.848, 4.446, 7.622], [6.923, 8.059, 6.144], [3.56, 4.6, 5.369], [10.259, 6.395, 9.784], [7.487, 3.588, 12.371], [0.083, 6.417, 8.133], [1.565, 10.088, 9.615], [8.781, 2.547, 8.094], [6.923, 8.176, 10.749], [3.012, 4.144, 12.21], [4.772, 0.055, 12.294], [5.658, 10.146, 13.577], [0.452, 0.403, 5.966], [4.288, 1.658, 12.538], [10.4, 6.648, 6.523], [6.131, 1.59, 6.647], [0.784, 5.789, 10.847], [8.111, 1.875, 14.383], [1.228, 3.154, 5.572], [3.45, 2.893, 13.191], [7.602, 1.926, 7.206], [0.953, 1.858, 6.533], [8.872, 5.564, 9.885], [5.069, 4.354, 6.015], [7.753, 6.209, 12.12], [5.632, 10.458, 10.882], [9.353, 1.648, 12.135], [2.431, 1.623, 7.142], [10.278, 2.245, 7.587], [1.803, 1.793, 15.475], [9.413, 1.001, 10.655], [3.51, 1.493, 8.334], [5.62, 2.829, 5.695], [5.017, 1.381, 7.8], [8.292, 7.685, 11.5], [6.877, 4.883, 11.622], [8.871, 6.285, 6.036], [3.827, 5.4, 11.454], [1.206, 8.08, 12.853], [7.275, 6.494, 6.378], [9.76, 3.795, 13.787], [8.687, 2.757, 13.16], [2.263, 4.556, 7.633], [8.531, 4.134, 7.962], [8.29, 10.341, 10.418], [10.399, 9.663, 6.899], [6.222, 5.468, 5.623], [3.064, 0.186, 9.144], [4.147, 8.508, 19.319], [7.186, 9.444, 6.959], [9.799, 10.211, 18.921], [4.08, 10.163, 24.619], [3.966, 1.051, 20.976], [9.454, 1.334, 20.121], [9.316, 2.516, 22.618], [7.576, 7.723, 24.573], [7.582, 10.166, 24.622], [5.827, 3.764, 24.201], [3.39, 10.451, 19.364], [7.578, 1.106, 23.096], [1.711, 4.254, 19.258], [7.526, 1.286, 20.811], [4.077, 2.47, 24.568], [5.456, 8.003, 17.958], [4.082, 6.35, 23.096], [9.329, 10.486, 22.808], [2.276, 9.692, 17.542], [4.076, 4.913, 24.627], [9.968, 8.746, 16.646], [2.322, 2.51, 22.616], [0.582, 4.91, 24.631], [9.324, 7.764, 22.616], [5.831, 10.487, 22.804], [6.404, 3.7, 19.164], [4.959, 6.097, 14.684], [4.423, 9.114, 16.386], [2.377, 2.758, 20.45], [7.506, 9.528, 15.626], [1.714, 9.162, 20.027], [5.831, 9.015, 24.194], [5.825, 2.514, 22.613], [1.976, 4.915, 17.428], [7.577, 4.915, 24.631], [8.332, 9.832, 17.456], [6.958, 8.994, 18.548], [0.572, 2.468, 24.572], [9.326, 3.765, 24.206], [5.642, 5.18, 20.503], [5.83, 5.234, 22.812], [8.398, 4.951, 17.614], [7.579, 6.353, 23.101], [5.13, 0.808, 18.691], [0.213, 5.308, 16.717], [2.333, 9.012, 24.194], [0.583, 6.347, 23.099], [0.592, 8.589, 18.42], [1.723, 3.049, 16.485], [2.338, 7.759, 22.609], [7.571, 2.472, 24.574], [4.086, 7.721, 24.567], [9.33, 5.238, 22.819], [2.429, 7.306, 20.443], [4.079, 1.101, 23.094], [9.153, 6.638, 16.66], [1.93, 6.905, 18.404], [7.479, 5.807, 20.927], [0.694, 1.522, 21.004], [0.587, 7.718, 24.566], [6.954, 6.826, 16.554], [2.33, 5.232, 22.809], [9.33, 9.017, 24.199], [5.482, 6.155, 18.727], [4.048, 6.288, 21.004], [0.58, 10.159, 24.625], [5.715, 1.983, 20.162], [6.44, 4.806, 17.376], [9.555, 2.881, 19.021], [2.327, 10.484, 22.805], [0.578, 1.1, 23.099], [2.328, 3.764, 24.202], [2.387, 1.574, 18.926], [5.832, 7.763, 22.609], [6.696, 3.394, 16.109], [9.632, 7.221, 18.599], [2.983, 9.687, 16.164], [2.506, 5.369, 14.976], [4.313, 3.549, 20.543], [6.59, 7.966, 14.249], [0.745, 6.392, 20.949], [9.58, 6.92, 14.72], [4.322, 3.64, 14.418], [2.167, 8.974, 15.15], [3.494, 9.531, 12.262], [3.993, 5.047, 15.141], [0.609, 5.661, 13.241], [7.958, 1.201, 17.223], [9.483, 5.197, 19.967], [10.285, 9.29, 14.293], [6.232, 1.221, 15.489], [0.413, 0.999, 15.49], [9.346, 2.934, 16.469], [3.145, 0.738, 15.795], [4.142, 4.817, 16.693], [8.466, 8.578, 12.835]]}, "structure_after_r2SCAN": {"cell_angstrom": [10.5, 10.5, 30.0], "elements": "O O O O O O Si O O O O Si O Si O O O O O O Si Si O O O Si O O Si Si O O Si O O O Si Si O O O Si O Si O Si O O O O O Si Si Si O O Si Si O Si O Si O Si O O O Si O O O Si O O O Hf O O O Hf Hf Hf O O O Hf Hf O O O O O O O O O O O Hf O O Hf O Hf O Hf O O Hf Hf O O Hf O O Hf Hf Hf O O O O O Hf Hf Hf O O O O O O Hf O O O Hf Hf O O Hf Hf O O O O P O O Pr O O O O O P Pr O Pr Pr Pr O Pr O O O", "tags": "1000110101101101010001000110101111010011010010111001100011011011001000101211222212112122121222211111122121122121211221122221211112122112111222121111111111111111111111", "positions_angstrom": [[2.206, 2.285, 13.668], [0.661, 9.747, 8.344], [6.392, 0.08, 6.08], [7.056, 6.276, 7.969], [0.542, 0.476, 10.484], [6.698, 4.515, 10.009], [3.548, 4.322, 8.591], [9.64, 7.721, 10.574], [1.014, 5.761, 5.722], [2.027, 8.658, 10.267], [5.365, 5.13, 11.97], [2.032, 4.522, 6.02], [3.455, 6.899, 11.849], [6.905, 9.637, 10.074], [0.21, 8.219, 6.226], [8.879, 2.109, 9.63], [8.786, 9.761, 7.069], [3.738, 5.381, 9.774], [6.623, 9.384, 8.494], [3.448, 2.837, 9.239], [7.683, 5.137, 8.9], [2.583, 8.293, 11.754], [4.848, 4.446, 7.622], [6.923, 8.059, 6.144], [3.56, 4.6, 5.369], [10.277, 6.372, 9.781], [7.533, 3.517, 12.35], [0.083, 6.417, 8.133], [1.596, 10.055, 9.593], [8.781, 2.547, 8.094], [6.957, 8.147, 10.733], [3.011, 4.185, 12.051], [4.823, 0.122, 12.172], [5.674, 10.279, 13.493], [0.452, 0.403, 5.966], [4.322, 1.707, 12.236], [10.4, 6.648, 6.523], [6.131, 1.59, 6.647], [0.83, 5.718, 10.772], [8.238, 1.71, 14.331], [1.228, 3.154, 5.572], [3.506, 2.901, 12.958], [7.602, 1.926, 7.206], [0.953, 1.858, 6.533], [8.871, 5.574, 9.876], [5.069, 4.354, 6.015], [7.745, 6.167, 12.112], [5.718, 10.477, 10.8], [9.425, 1.613, 12.086], [2.431, 1.623, 7.142], [10.278, 2.245, 7.587], [1.946, 1.74, 15.205], [9.462, 0.967, 10.619], [3.51, 1.493, 8.334], [5.62, 2.829, 5.695], [5.017, 1.381, 7.8], [8.305, 7.633, 11.514], [6.917, 4.812, 11.616], [8.871, 6.285, 6.036], [3.898, 5.421, 11.368], [1.295, 8.022, 12.655], [7.275, 6.494, 6.378], [9.8, 3.743, 13.74], [8.728, 2.673, 13.141], [2.263, 4.556, 7.633], [8.531, 4.134, 7.962], [8.377, 10.275, 10.374], [10.399, 9.663, 6.899], [6.222, 5.468, 5.623], [3.064, 0.186, 9.144], [4.468, 8.476, 18.854], [7.186, 9.444, 6.959], [10.129, 10.197, 18.668], [4.483, 10.03, 24.118], [4.413, 0.914, 20.465], [9.812, 1.384, 19.792], [9.719, 2.384, 22.117], [7.979, 7.59, 24.073], [7.985, 10.033, 24.121], [6.23, 3.631, 23.701], [3.69, 10.397, 18.905], [7.982, 0.973, 22.596], [1.984, 4.235, 18.916], [7.853, 1.208, 20.339], [4.48, 2.337, 24.068], [5.934, 8.083, 17.605], [4.485, 6.218, 22.595], [9.732, 10.354, 22.307], [2.479, 9.66, 17.139], [4.479, 4.781, 24.126], [10.05, 8.811, 16.339], [2.725, 2.377, 22.116], [0.985, 4.777, 24.131], [9.727, 7.631, 22.115], [6.234, 10.354, 22.304], [6.689, 3.647, 18.661], [5.172, 6.027, 14.509], [4.614, 9.072, 15.975], [2.747, 2.727, 19.99], [7.192, 9.436, 15.845], [2.072, 9.131, 19.613], [6.234, 8.883, 23.693], [6.228, 2.381, 22.113], [2.185, 4.922, 17.09], [7.98, 4.782, 24.13], [8.537, 9.852, 17.364], [7.38, 8.849, 18.585], [0.975, 2.335, 24.071], [9.729, 3.632, 23.705], [6.014, 5.104, 20.029], [6.234, 5.102, 22.311], [8.633, 4.926, 17.218], [7.982, 6.221, 22.601], [5.462, 0.73, 18.071], [0.413, 5.256, 16.382], [2.736, 8.88, 23.694], [0.986, 6.215, 22.598], [0.854, 8.611, 18.078], [1.828, 3.008, 16.177], [2.741, 7.626, 22.109], [7.974, 2.339, 24.074], [4.489, 7.588, 24.066], [9.733, 5.105, 22.318], [2.819, 7.256, 19.972], [4.482, 0.968, 22.593], [9.395, 6.634, 16.331], [2.197, 6.873, 17.955], [7.854, 5.69, 20.453], [1.125, 1.429, 20.523], [0.99, 7.586, 24.065], [7.236, 6.823, 16.146], [2.734, 5.099, 22.308], [9.733, 8.884, 23.698], [5.851, 6.197, 18.309], [4.402, 6.179, 20.509], [0.983, 10.026, 24.124], [6.085, 1.896, 19.617], [6.689, 4.836, 16.934], [9.919, 2.918, 18.682], [2.73, 10.351, 22.305], [0.981, 0.967, 22.598], [2.731, 3.631, 23.701], [2.8, 1.577, 18.44], [6.235, 7.63, 22.109], [6.8, 3.385, 15.725], [9.949, 7.191, 18.227], [3.194, 9.66, 15.77], [2.701, 5.39, 14.737], [4.684, 3.441, 20.08], [6.467, 8.077, 14.118], [1.141, 6.342, 20.484], [9.943, 6.938, 14.443], [4.42, 3.596, 14.17], [2.357, 8.98, 14.756], [3.567, 9.564, 12.113], [4.17, 4.989, 14.912], [0.784, 5.574, 13.14], [8.179, 1.221, 17.14], [9.873, 5.185, 19.524], [10.462, 9.282, 14.038], [6.26, 1.168, 15.586], [0.588, 0.899, 15.228], [9.582, 2.894, 16.19], [3.342, 0.729, 15.448], [4.304, 4.713, 16.444], [8.43, 8.563, 12.834]]}, "notes_on_the_results": {"known_limit": "Where our DFT code holds a lanthanide's 4f shell in the core, it uses pslibrary's PAW files with an added f projector. That projector was set by agreement with VASP, so a repeat in VASP isn't wholly independent. "}, "run_times": ["melt and quench of 2 cells with the learned potential PET-MAD, 64 runs (166 atoms): 2,110 to 5,185 s each on 4 vCPUs (AMD EPYC, Intel Xeon).", "r²SCAN relaxation in our DFT code, 127 runs (166 atoms): 153 to 1,042 s each on 16 vCPUs (AMD EPYC, Intel Xeon).", "HSE06 single point in our DFT code, 4 runs (166 atoms): 473 to 722 s each on 16 vCPUs (AMD EPYC)."]}